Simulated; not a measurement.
{"formula": "TiCoRuZn", "space_group": "P4mm", "property": "plasma frequency and Fermi velocity", "method": {"name": "r²SCAN", "program": "The DFT code and BoltzTraP2 26.3.1", "known_error": "In our tests on 28 metals, its plasma frequencies missed the measured ones by 13% in the median and were mostly too high, most of all in the magnets Fe and FeSn, at 1.7 and 2.6 times the measured."}, "notes": ["BoltzTraP2 interpolated the bands from 462 irreducible k-points. The sums over the Fermi surface are at 300 K, without spin–orbit coupling. The plasma frequency is Drude's, unscreened. All electrons are taken to have one mean free path λ, which isn't calculated. Correlations that make electrons heavier are left out.", "These are the figures of the magnetic order that is given, and can change much with that order.", "The remaining notes are on the crystal's structure and ground state.", "r²SCAN puts the magnetic metals Cr, Fe and Co too low in energy beside many of their compounds, so one that has been made can seem unstable, most of all where that element is among its competing phases.", "r²SCAN can give a metal moments that are too large, or that the real one lacks, and can choose the wrong order."], "values": {"plasma_frequency_eV": 2.98, "rms_fermi_velocity_1e5_m_per_s": 2.98, "resistivity_times_mean_free_path_1e-16_ohm_m2": 17.9, "lowest_plasma_frequency_eV": 1.56, "highest_plasma_frequency_eV": 3.48, "resistivity_times_mean_free_path_along_best_axis_1e-16_ohm_m2": 13.3, "resistivity_times_mean_free_path_along_worst_axis_1e-16_ohm_m2": 57.4}, "structure": {"cell": {"a": 3.037, "c": 5.734}, "sites": [["Ti", "1a", 0, 0, 0], ["Co", "1b", 0.5, 0.5, 0.256], ["Ru", "1b", 0.5, 0.5, 0.7511], ["Zn", "1a", 0, 0, 0.486]], "relaxed_in": "r²SCAN", "starting_structure": "a calculated one from the Alexandria database"}, "ground_state": {"method": "r²SCAN", "program": "dft", "energy_above_hull_meV_per_atom": 111, "magnetic_order": "antiferromagnetic"}, "notes_on_the_results": {"notes": ["The plasma frequency is 3.48 eV in the ab plane and 1.56 along c, with a root mean square of 2.98. On their own k-mesh, these sums have 0.51 states per eV and atom at the Fermi level.", "The resistivity times λ is 13.3 × 10⁻¹⁶ Ω m² in the ab plane and 57.4 along c, with a harmonic mean of 17.9."]}, "run_times": {"this_property": ["r²SCAN single point with band energies, 5 runs (8 atoms, 1,936 k-points, spin-polarised): from 30 s (bands at 84 k-points) to 35 s (bands at 180 k-points) on 16 vCPUs, summing to 2.6 min.", "BoltzTraP2, band interpolation and Boltzmann transport, 3 runs (8 atoms, 14 bands): from 9 s (84 irreducible k-points) to 12 s (462 irreducible k-points) on 4 vCPUs (AMD EPYC), summing to 30 s.", "Together these used 44 vCPU-minutes."]}}